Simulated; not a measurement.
{"material": "Ag(111) on WC-ended W₂C(110) (ζ-Fe₂N structure)", "family": "metal films on conducting carbides and nitrides", "design": {"metal": "Ag(111)", "substrate": "W2C(110):WC"}, "interface": "Ag(111) on WC-ended W₂C(110) (ζ-Fe₂N structure)", "metal_structure": "fcc", "model": "A clean film on a clean face, at 0 K. It is strained to a common cell with at least six of its atoms to a layer, and never to a smaller one or a multiple of that, even where the two lattices match, so it usually meets the face at many different sites. The work of adhesion is the work to part them, or twice the metal's surface energy if that is less. The contact angle follows from it by the Young–Dupré equation.", "method": "r²SCAN+rVV10 with PAW at 450 eV, in the DFT code. The learned potential PET-MAD searched for the face's reconstruction and the film's placing, and DFT relaxed the lowest that it found, with the ceramic's lower half held and the film's outer layers rigid. There is no dipole correction. Each material's crystal and surface energy, and an insulator's band edges, were calculated once beforehand, and aren't among this design's timed runs.", "check_against_measurements": {"summary": "The work of adhesion was compared with published wetting, mostly read at second hand (Samsonov 1980, Xiao 1996, Nicholas 1998, Frage 2002, and others). Nearly all is of liquid drops, whose works were divided by 0.78, the median ratio of the liquids' measured tensions to the calculated surface energies. Only six pairs on these crystals were scored, too few for a verdict. Changes between Ag, Cu, Co and Ni on TiN were 0.89 J/m² off, against 1.68 for predicting none. The one change of substrate was 2.7 J/m² off, against a single doubtful angle for Co on ZrN, so the least change is supported only for a change of metal. On TiN and TiC, Ag, Cu, Co and Sn came out 0.5 to 1.2 J/m² too high. Pairs that reacted in the laboratory or were disputed were left out, though some are allowed here, such as Co on TiC. The angle was not scored, and the height is unchecked. Those six are all on the rock salt structure. Two that were found later, Cu on Mo₂C and Ag on Ti₂SnC, were missed by 0.1 and 0.2 J/m². The second was calculated to wet fully, so its value is just twice silver's surface energy. The other structures are unchecked, as are films of Sb, Bi and compounds.", "properties": {"work of adhesion": {"bar": "missed, with an error in a change of 1.30 J/m² where at most 0.45 was allowed, on 4 independent changes where 8 were needed", "least_change_taken_as_resolved": "1.5 J/m²"}}}, "warnings": ["This face's ending names its highest atoms, or an ionic crystal's highest cation, which needn't make up its whole outer plane."], "caution": "Some of these results are doubtful; see the notes after them.", "work_of_adhesion_J_per_m2": 2.37, "work_to_part_J_per_m2": 2.37, "work_to_part_before_sides_relax_J_per_m2": 2.88, "work_to_part_by_PET_MAD_J_per_m2": 1.79, "given_back_as_sides_relax_J_per_m2": {"film": 0.41, "ceramic": 0.1}, "contact_angle_degrees": 24, "metal_surface_energy_J_per_m2": 1.24, "ceramic_surface_energy_mean_of_both_faces_J_per_m2": 3.34, "first_layer_above_highest_ceramic_atom_angstrom": 1.86, "first_layer_to_nearest_ceramic_atom": {"Ag–W": {"least_angstrom": 2.68, "mean_angstrom": 2.88, "film_atoms": 11, "film_atoms_near_the_least": 9, "near_means_within_angstrom": 0.35}, "Ag–C": {"least_angstrom": 2.21, "mean_angstrom": 2.7, "film_atoms": 11, "film_atoms_near_the_least": 5, "near_means_within_angstrom": 0.35}}, "in_the_top_angstrom_of_a_cell_of_the_bare_face": "2 C and 2 W", "area_angstrom2": 79.8, "film_principal_strains": [0.0312, -0.022], "angle_as_laid_between_film_shortest_in_plane_bond_and_face_shortest_repeat_degrees": 13.8, "k_mesh": [3, 3, 1], "crystals": ["W₂C is indexed in Pbcn, with a = 4.710 Å, b = 6.064 Å, c = 5.195 Å, as DFT relaxed it. It started from the Materials Project's entry mp-2034, which PET-MAD relaxed first."], "structure_relaxed_by_PET_MAD": {"cell_angstrom": [[-7.679, 0.0, 0.0], [0.0, -10.39, 0.0], [0.0, 0.0, 30.506]], "elements": ["W", "W", "W", "W", "C", "C", "C", "C", "C", "C", "C", "C", "W", "W", "W", "W", "W", "W", "W", "W", "W", "W", "W", "W", "W", "W", "W", "W", "C", "C", "C", "C", "C", "C", "C", "C", "W", "W", "W", "W", "W", "W", "W", "W", "W", "W", "W", "W", "W", "W", "W", "W", "C", "C", "C", "C", "C", "C", "C", "C", "W", "W", "W", "W", "W", "W", "W", "W", "W", "W", "W", "W", "Ag", "Ag", "Ag", "Ag", "Ag", "Ag", "Ag", "Ag", "Ag", "Ag", "Ag", "Ag", "Ag", "Ag", "Ag", "Ag", "Ag", "Ag", "Ag", "Ag", "Ag", "Ag", "Ag", "Ag", "Ag", "Ag", "Ag", "Ag", "Ag", "Ag", "Ag", "Ag", "Ag", "Ag", "Ag", "Ag", "Ag", "Ag", "Ag", "Ag", "Ag", "Ag", "Ag", "Ag"], "positions_angstrom": [[-4.642, -3.177, 5.8], [-4.642, -8.372, 5.8], [-0.802, -4.616, 5.801], [-0.802, -9.812, 5.801], [-6.541, -3.981, 5.5], [-6.541, -9.176, 5.5], [-2.702, -3.813, 5.501], [-2.702, -9.008, 5.501], [-4.028, -1.305, 6.342], [-4.028, -6.5, 6.342], [-0.188, -1.293, 6.342], [-0.188, -6.488, 6.342], [-5.946, -0.465, 6.638], [-5.946, -5.66, 6.638], [-2.106, -2.133, 6.638], [-2.106, -7.328, 6.638], [-3.294, -4.827, 7.41], [-3.294, -10.022, 7.41], [-7.132, -2.967, 7.411], [-7.132, -8.162, 7.411], [-4.407, -2.178, 8.35], [-4.407, -7.373, 8.35], [-0.568, -0.42, 8.35], [-0.568, -5.616, 8.35], [-5.637, -4.79, 9.237], [-5.637, -9.985, 9.237], [-1.797, -3.002, 9.237], [-1.797, -8.198, 9.237], [-3.704, -3.923, 9.292], [-3.704, -9.118, 9.292], [-7.544, -3.87, 9.292], [-7.544, -9.065, 9.292], [-1.036, -1.299, 10.202], [-1.036, -6.494, 10.202], [-4.876, -1.299, 10.202], [-4.876, -6.494, 10.202], [-2.965, -0.422, 10.249], [-2.965, -5.617, 10.249], [-6.804, -2.176, 10.249], [-6.804, -7.371, 10.249], [-0.291, -4.777, 11.188], [-0.284, -9.976, 11.184], [-4.129, -3.012, 11.193], [-4.129, -8.211, 11.183], [-1.566, -2.175, 12.06], [-1.56, -7.368, 12.051], [-5.395, -0.423, 12.062], [-5.401, -5.618, 12.056], [-2.724, -4.853, 12.989], [-2.714, -10.048, 13.01], [-6.561, -2.943, 13.006], [-6.546, -8.128, 12.991], [-0.795, -3.903, 13.002], [-0.781, -9.094, 12.978], [-4.632, -3.892, 13.004], [-4.625, -9.09, 13.005], [-4.397, -1.153, 15.766], [-4.365, -6.379, 15.698], [-0.572, -1.428, 15.7], [-0.519, -6.603, 15.778], [-7.621, -0.406, 13.949], [-7.637, -5.616, 13.961], [-3.797, -2.178, 13.972], [-3.774, -7.365, 13.94], [-5.226, -4.701, 14.796], [-5.218, -9.902, 14.802], [-1.396, -3.099, 14.792], [-1.345, -8.235, 14.756], [-6.228, -2.16, 15.559], [-6.178, -7.333, 15.546], [-2.368, -0.393, 15.557], [-2.35, -5.663, 15.584], [-8.472, -2.05, 17.876], [-13.34, -1.164, 18.098], [-10.674, -0.276, 18.179], [-9.3, -4.734, 18.059], [-6.365, -4.011, 17.754], [-11.301, -3.139, 16.887], [-9.896, -8.051, 17.71], [-7.326, -6.794, 18.004], [-11.979, -5.942, 17.902], [-7.557, -9.688, 16.87], [-12.762, -8.759, 17.817], [-10.186, -1.959, 20.271], [-7.416, -0.915, 20.27], [-12.305, 0.04, 20.386], [-10.951, -4.725, 20.291], [-8.035, -3.744, 20.292], [-12.97, -2.842, 20.269], [-11.593, -7.573, 20.207], [-8.866, -6.592, 20.286], [-13.686, -5.672, 20.229], [-9.461, -9.406, 20.296], [-6.736, -8.496, 20.196], [-11.863, -1.619, 22.653], [-9.071, -0.674, 22.653], [-6.279, 0.27, 22.653], [-12.561, -4.452, 22.653], [-9.769, -3.508, 22.653], [-6.977, -2.563, 22.653], [-13.259, -7.286, 22.653], [-10.467, -6.342, 22.653], [-7.675, -5.397, 22.653], [-11.165, -9.175, 22.653], [-8.373, -8.231, 22.653], [-8.606, -2.248, 25.006], [-13.492, -1.304, 25.006], [-10.7, -0.359, 25.006], [-9.304, -5.082, 25.006], [-6.511, -4.138, 25.006], [-11.398, -3.193, 25.006], [-10.002, -7.916, 25.006], [-7.209, -6.971, 25.006], [-12.096, -6.027, 25.006], [-7.908, -9.805, 25.006], [-12.794, -8.86, 25.006]]}, "structure_relaxed_by_DFT": {"cell_angstrom": [[-7.679, 0.0, 0.0], [0.0, -10.39, 0.0], [0.0, 0.0, 30.506]], "elements": ["W", "W", "W", "W", "C", "C", "C", "C", "C", "C", "C", "C", "W", "W", "W", "W", "W", "W", "W", "W", "W", "W", "W", "W", "W", "W", "W", "W", "C", "C", "C", "C", "C", "C", "C", "C", "W", "W", "W", "W", "W", "W", "W", "W", "W", "W", "W", "W", "W", "W", "W", "W", "C", "C", "C", "C", "C", "C", "C", "C", "W", "W", "W", "W", "W", "W", "W", "W", "W", "W", "W", "W", "Ag", "Ag", "Ag", "Ag", "Ag", "Ag", "Ag", "Ag", "Ag", "Ag", "Ag", "Ag", "Ag", "Ag", "Ag", "Ag", "Ag", "Ag", "Ag", "Ag", "Ag", "Ag", "Ag", "Ag", "Ag", "Ag", "Ag", "Ag", "Ag", "Ag", "Ag", "Ag", "Ag", "Ag", "Ag", "Ag", "Ag", "Ag", "Ag", "Ag", "Ag", "Ag", "Ag", "Ag"], "positions_angstrom": [[-4.642, -3.177, 5.8], [-4.642, -8.372, 5.8], [-0.802, -4.616, 5.801], [-0.802, -9.812, 5.801], [-6.541, -3.981, 5.5], [-6.541, -9.176, 5.5], [-2.702, -3.813, 5.501], [-2.702, -9.008, 5.501], [-4.028, -1.305, 6.342], [-4.028, -6.5, 6.342], [-0.188, -1.293, 6.342], [-0.188, -6.488, 6.342], [-5.946, -0.465, 6.638], [-5.946, -5.66, 6.638], [-2.106, -2.133, 6.638], [-2.106, -7.328, 6.638], [-3.294, -4.827, 7.41], [-3.294, -10.022, 7.41], [-7.132, -2.967, 7.411], [-7.132, -8.162, 7.411], [-4.407, -2.178, 8.35], [-4.407, -7.373, 8.35], [-0.568, -0.42, 8.35], [-0.568, -5.616, 8.35], [-5.637, -4.79, 9.237], [-5.637, -9.985, 9.237], [-1.797, -3.002, 9.237], [-1.797, -8.198, 9.237], [-3.704, -3.923, 9.292], [-3.704, -9.118, 9.292], [-7.544, -3.87, 9.292], [-7.544, -9.065, 9.292], [-1.036, -1.299, 10.202], [-1.036, -6.494, 10.202], [-4.876, -1.299, 10.202], [-4.876, -6.494, 10.202], [-2.965, -0.422, 10.249], [-2.965, -5.617, 10.249], [-6.804, -2.176, 10.249], [-6.804, -7.371, 10.249], [-0.299, -4.776, 11.163], [-0.29, -9.974, 11.156], [-4.137, -3.014, 11.168], [-4.139, -8.216, 11.156], [-1.581, -2.15, 12.078], [-1.565, -7.343, 12.063], [-5.412, -0.445, 12.075], [-5.412, -5.648, 12.073], [-2.73, -4.833, 12.972], [-2.722, -10.013, 13.002], [-6.562, -2.977, 13.001], [-6.561, -8.152, 12.971], [-0.816, -3.898, 12.986], [-0.803, -9.094, 12.965], [-4.648, -3.892, 12.988], [-4.65, -9.089, 12.988], [-4.386, -1.169, 15.791], [-4.357, -6.441, 15.698], [-0.547, -1.393, 15.709], [-0.498, -6.554, 15.782], [-7.645, -0.451, 13.875], [-7.66, -5.653, 13.89], [-3.821, -2.124, 13.901], [-3.795, -7.331, 13.865], [-5.157, -4.725, 14.79], [-5.2, -9.914, 14.795], [-1.377, -3.074, 14.778], [-1.299, -8.216, 14.757], [-6.216, -2.143, 15.514], [-6.178, -7.334, 15.497], [-2.369, -0.414, 15.506], [-2.338, -5.677, 15.537], [-8.481, -2.1, 17.813], [-13.364, -1.158, 18.024], [-10.664, -0.311, 18.108], [-9.275, -4.772, 17.998], [-6.381, -4.059, 17.605], [-11.239, -3.164, 16.766], [-9.94, -8.084, 17.561], [-7.329, -6.844, 17.943], [-11.971, -5.913, 17.846], [-7.516, -9.698, 16.758], [-12.744, -8.77, 17.737], [-10.188, -1.994, 20.175], [-7.416, -0.934, 20.172], [-12.289, 0.016, 20.283], [-10.941, -4.75, 20.196], [-8.011, -3.756, 20.186], [-12.965, -2.874, 20.135], [-11.569, -7.595, 20.102], [-8.853, -6.612, 20.194], [-13.685, -5.693, 20.134], [-9.436, -9.412, 20.168], [-6.714, -8.525, 20.11], [-11.86, -1.626, 22.504], [-9.067, -0.682, 22.504], [-6.275, 0.263, 22.504], [-12.558, -4.46, 22.504], [-9.765, -3.515, 22.504], [-6.973, -2.571, 22.504], [-13.256, -7.294, 22.504], [-10.464, -6.349, 22.504], [-7.671, -5.404, 22.504], [-11.162, -9.183, 22.504], [-8.369, -8.238, 22.504], [-8.602, -2.256, 24.857], [-13.488, -1.311, 24.857], [-10.696, -0.367, 24.857], [-9.3, -5.09, 24.857], [-6.508, -4.145, 24.857], [-11.394, -3.2, 24.857], [-9.998, -7.923, 24.857], [-7.206, -6.979, 24.857], [-12.092, -6.034, 24.857], [-7.904, -9.812, 24.857], [-12.79, -8.868, 24.857]]}, "notes_on_the_results": {"warnings": ["The first layer has been pulled out of shape. For 1 of its 11 Ag, the nearest atom of the film's other layers is 3.75 Å away, against 2.87 Å as it was laid. Parting the film just behind that layer wasn't calculated."]}, "run_times": ["search of a film's placings with PET-MAD (116 atoms): 108 s on 16 vCPUs (AMD EPYC).", "r²SCAN+rVV10 relaxation of a slab, 5 runs (44 to 116 atoms): 60 to 411 s each on 16 vCPUs (AMD EPYC, Intel Xeon)."]}